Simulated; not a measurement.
{"formula": "RbKZnF4", "space_group": "I4mm", "property": "effective masses", "method": {"name": "r²SCAN without spin–orbit coupling or phonons, as the bare bands' conductivity masses, averaged over each edge's carriers at 300 K", "program": "The DFT code and BoltzTraP2 26.3.1", "known_error": "In our tests against HSE06 with spin–orbit coupling, r²SCAN's mean masses were 8% off for the electrons of 12 semiconductors and 13% off for the holes of nine, which were mostly too light."}, "notes": ["A carrier's mass is the harmonic mean over directions.", "The distance to the next band is the least at one k-point, among the states within 0.1 eV of the edge.", "Values are capped at 50 mₑ. A heavier mass is only rough, and the interpolation's noise can make it far too light.", "Coordinates of k are in the reciprocal axes of the conventional cell.", "The remaining notes are on the crystal's structure and ground state.", "The gap of a halide in r²SCAN is typically 25 to 35% too narrow, by our tests."], "structure": {"cell": {"a": 4.091, "c": 13.402}, "sites": [["Rb", "2a", 0, 0, 0], ["K", "2a", 0, 0, 0.2903], ["Zn", "2a", 0, 0, 0.648], ["F", "2a", 0, 0, 0.4968], ["F", "2a", 0, 0, 0.7975], ["F", "4b", 0, 0.5, 0.1508]], "relaxed_in": "r²SCAN", "starting_structure": "a calculated one from the Open Quantum Materials Database"}, "values": {"electron_mass_mₑ": 0.51, "electron_masses_by_direction_mₑ": {"in the ab plane": 0.51, "along c": 0.53}, "electron_density_of_states_mass_mₑ": 0.51, "effective_density_of_conduction_states_at_300_K_per_cm3": 9.1e+18, "conduction_bottom_at": "Γ", "distance_to_the_next_conduction_band_eV": 2.81, "hole_mass_mₑ": 1.5, "hole_masses_by_direction_mₑ": {"in the ab plane": 0.98, "along c": "over 50"}, "hole_density_of_states_mass_mₑ": 3.3, "effective_density_of_valence_states_at_300_K_per_cm3": 1.5e+20, "valence_top_at": "zone-boundary point k = (0.5, 0.5, 0.5)", "distance_to_the_next_valence_band_eV": 0.13}, "ground_state": {"method": "r²SCAN", "program": "dft", "energy_above_hull_meV_per_atom": 4, "magnetic_order": "none"}, "notes_on_the_results": {"notes": ["Holes, whose edge lies at the zone-boundary point k = (0.5, 0.5, 0.5): 0.98 mₑ in the ab plane and 6300 along c, with a harmonic mean of 1.47. Their density-of-states mass, with all bands and valleys, is 3.27 mₑ. At the edge's own wavevector, the next band lies 0.20 eV lower. Among the states within 0.1 eV of the edge, that vertical distance falls to about 0.13 eV."]}, "run_times": {"this_property": ["r²SCAN single point with band energies, 4 runs (7 atoms, 100 k-points): from 6 s (bands at 1 k-point) to 28 s (bands at 228 k-points) on 4 vCPUs, summing to 66 s.", "r²SCAN single point with band energies, 2 runs (7 atoms, 100 k-points, bands at 320 k-points): 7 to 8 s each on 16 vCPUs.", "BoltzTraP2, band interpolation and Boltzmann transport (7 atoms, 3 bands, 498 irreducible k-points): 6 s on 4 vCPUs (AMD EPYC).", "Together these used 8.8 vCPU-minutes."]}}